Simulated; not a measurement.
{"formula": "Y2CF2", "space_group": "P-3m1", "property": "phonon spectrum", "method": {"name": "harmonic phonons by finite displacements in r²SCAN", "program": "The DFT code for the forces and phonopy 4.13 for the interpolation, with our own scripts for the force constants and sums", "known_error": "In our tests of r²SCAN on insulators without moments, the highest optical frequency at Γ, without any longitudinal shift, was typically 1.3% from the measured one (91 crystals) and the entropy at 298 K 1.2% (62), with nine in ten within about 6 and 4%, but one soft polar mode was 30% too low."}, "notes": ["The force constants are from frozen waves at 8 distinct wavevectors, on a superlattice that is at least 12 Å across.", "The LO–TO splitting is from Born charges and ε∞ found by perturbation theory with r²SCAN.", "The optical frequencies at Γ are without the shift of the longitudinal modes.", "The sums over the modes are given whether or not the crystal survives to each temperature, and leave out anharmonicity and thermal expansion.", "An instability between the calculated wavevectors could be missed, as could a weak one to a uniform strain.", "The Debye temperature is that of a Debye spectrum with the same mean frequency, and can lie far from the usual one, which rests on the sound waves.", "The dispersion's lines are in the reciprocal axes of the conventional cell, and run from Γ up to the wave that doubles the primitive cell. A point with * is interpolated, which is least sure for the lowest branches, and can make a real mode imaginary. At ζ = 0 the longitudinal modes have their shift for that direction.", "The remaining notes are on the crystal's structure and ground state.", "The gap in r²SCAN is typically 20 to 30% too narrow, by our tests."], "values": {"has_imaginary_modes": false, "highest_frequency_cm-1": 590, "optical_frequencies_at_gamma_cm-1": [139, 139, 216, 217, 217, 252, 326, 326, 361, 361, 371, 550], "highest_longitudinal_frequency_at_gamma_cm-1": 589, "frequencies_at_zone_boundary_cm-1": {"A": [78, 78, 120, 120, 120, 205, 247, 247, 283, 283, 359, 377, 377, 404, 590], "M": [122, 153, 156, 156, 190, 196, 219, 225, 262, 335, 339, 370, 373, 438, 561], "L": [135, 139, 152, 152, 194, 214, 223, 225, 279, 318, 335, 350, 373, 445, 559]}, "dispersion_cm-1": {"(ζ, 0, 0)": {"ζ = 0": [0, 0, 0, 139, 139, 216, 217, 252, 282, 326, 326, 361, 371, 550, 573], "ζ = 1/8*": [50, 51, 86, 141, 148, 220, 224, 242, 277, 319, 327, 364, 369, 537, 573], "ζ = 1/4": [87, 94, 147, 147, 178, 221, 221, 235, 258, 314, 330, 364, 371, 503, 570], "ζ = 3/8*": [112, 130, 153, 170, 189, 211, 219, 228, 249, 329, 334, 364, 374, 461, 564], "ζ = 1/2": [122, 153, 156, 156, 190, 196, 219, 225, 262, 335, 339, 370, 373, 438, 561]}, "(ζ, ζ, 0)": {"ζ = 0": [0, 0, 0, 139, 139, 216, 217, 252, 282, 326, 326, 361, 371, 550, 573], "ζ = 1/6*": [97, 106, 152, 174, 176, 216, 219, 234, 253, 311, 333, 362, 389, 495, 559], "ζ = 1/4": [118, 144, 177, 190, 195, 205, 205, 222, 237, 333, 339, 356, 427, 462, 540], "ζ = 1/3*": [121, 171, 171, 198, 198, 205, 205, 206, 238, 344, 348, 348, 421, 506, 506], "ζ = 1/2": [122, 153, 156, 156, 190, 196, 219, 225, 262, 335, 339, 370, 373, 438, 561]}, "(0, 0, ζ)": {"ζ = 0": [0, 0, 0, 139, 139, 217, 217, 252, 326, 326, 361, 361, 371, 386, 589], "ζ = 1/8*": [27, 27, 39, 137, 137, 220, 220, 246, 320, 320, 365, 365, 368, 390, 589], "ζ = 1/4*": [51, 51, 75, 131, 131, 229, 229, 233, 306, 306, 364, 371, 371, 397, 590], "ζ = 3/8*": [70, 70, 106, 124, 124, 215, 240, 240, 291, 291, 360, 375, 375, 402, 590], "ζ = 1/2": [78, 78, 120, 120, 120, 205, 247, 247, 283, 283, 359, 377, 377, 404, 590]}}, "density_of_states": {"bin_width_cm-1": 40, "percent_of_modes": [0, 1, 6, 14, 13, 20, 6, 2, 16, 6, 3, 3, 2, 6, 2]}, "mean_frequency_cm-1": 271, "mean_frequency_by_element_cm-1": {"Y": 175, "C": 453, "F": 277}, "debye_temperature_of_the_mean_frequency_K": 521, "widest_gap_cm-1": 0, "zero_point_energy_meV_per_atom": 50.5, "vibrational_free_energy_meV_per_atom": {"50 K": 50, "100 K": 49, "200 K": 38, "298 K": 18, "600 K": -81, "1000 K": -271}, "vibrational_entropy_J_per_K_mol_atoms": {"50 K": 1.1, "100 K": 5.4, "200 K": 15.2, "298 K": 23.1, "600 K": 39.1, "1000 K": 51.5}, "isochoric_heat_capacity_J_per_K_mol_atoms": {"50 K": 3.0, "100 K": 10.0, "200 K": 18.1, "298 K": 21.3, "600 K": 23.9, "1000 K": 24.6}, "isochoric_specific_heat_at_298_K_J_per_g_K": 0.467, "mean_on_site_force_constant_N_per_m": {"Y": 183, "C": 152, "F": 93}, "rms_displacement_along_one_axis_at_298_K_Å": {"Y": 0.066, "C": 0.075, "F": 0.088}, "rms_displacement_along_one_axis_at_0_K_Å": {"Y": 0.035, "C": 0.058, "F": 0.06}, "rms_displacement_by_axis_at_298_K_Å": {"Y": {"c": 0.066, "perpendicular to c": 0.066}, "C": {"c": 0.079, "perpendicular to c": 0.073}, "F": {"c": 0.086, "perpendicular to c": 0.09}}}, "structure": {"cell": {"a": 3.664, "c": 6.322}, "sites": [["Y", "2d", "1/3", "2/3", 0.2141], ["C", "1a", 0, 0, 0], ["F", "2d", "1/3", "2/3", 0.6127]], "relaxed_in": "r²SCAN", "starting_structure": "a calculated one from the Open Quantum Materials Database"}, "ground_state": {"method": "r²SCAN", "program": "dft", "energy_above_hull_meV_per_atom": 0, "magnetic_order": "none"}, "notes_on_the_results": {"notes": ["The zone's boundary is listed only where a wave doubles the cell. The softest mode there has 93% of its kinetic energy on Y, and moves the atoms mostly perpendicular to c. Y moves furthest.", "The spectrum has no gap wider than 6 cm⁻¹."]}, "run_times": {"this_property": ["r²SCAN single point, 7 runs (5 atoms, 576 k-points): 8 to 26 s each on 4 vCPUs (AMD EPYC), summing to 2.2 min.", "r²SCAN single point, 33 runs: from 10 s (10 atoms, 288 k-points) to 47 s (20 atoms, 144 k-points) on 16 vCPUs (AMD EPYC), summing to 10 min.", "r²SCAN DFPT permittivity and Born charges with their ground state (5 atoms, 243 k-points, further k-points of its own for the field's response): 17 s on 4 vCPUs (AMD EPYC).", "phonopy, phonon spectrum and thermal properties from given force constants (5 atoms): 2 s on 4 vCPUs (AMD EPYC).", "phonopy, phonon density of states from given force constants (5 atoms): 3 s on 4 vCPUs (AMD EPYC).", "phonopy, phonon dispersion from given force constants (5 atoms): 2 s on 4 vCPUs (AMD EPYC).", "Together these used 2.8 vCPU-hours."]}}